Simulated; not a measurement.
{"formula": "La2Ni3CuSi4", "space_group": "P-4m2", "property": "optical response and colour of a metal", "method": {"name": "r²SCAN", "program": "dft", "known_error": "In our tests on 21 metals, its reflectance near 633 nm missed the measured one by 4 percentage points in the median, but by 19 to 28 in copper, TiN and AuAl₂, and in an earlier test by 38 in VN."}, "notes": ["The spectrum is that of independent particles, without local fields or spin–orbit coupling. The free electrons' damping isn't calculated, but taken as 0.1 eV. The transitions between bands are smeared by 0.1 eV, and their lifetimes, which would smooth peaks and dips, are left out.", "A reflectance is a flat surface's at normal incidence, and the colour is that of its mirror reflection in daylight. They and ε are means over polarisations. The film is free-standing and has that mean ε, and the sunlight is AM1.5G. The sphere is far smaller than the wavelength, and a value for a range is a mean over photon energy.", "r²SCAN misplaces the f levels of La, so the transitions from or to them are unreliable.", "The lowest plasmon is taken as the first energy at which ε₁ rises through zero with an ε₂ under 2, or under 5 if that zero is sharp. The strongest peak of energy loss can lie far higher. Over 8 eV ε₁ often grazes zero, so the plasmon can be many eV wide, and another zero could have counted. Its energy hasn't been tested against measurement."], "values": {"unscreened_plasma_energy_of_free_electrons_eV": 4.57, "least_unscreened_plasma_energy_over_polarisations_eV": 3.49, "polarisation_of_plasmon_and_onset": "across c", "lowest_plasmon_eV": 15.32, "interband_onset_eV": null, "reflectance_percent": {"450 nm": 42, "550 nm": 41, "633 nm": 45, "650 nm": 46}, "permittivity_at_633_nm": {"ε1": -0.37, "ε2": 12}, "interband_ε2": {"0.5 eV": 53, "0.75 eV": 38, "1 eV": 27, "1.25 eV": 17, "1.5 eV": 14, "2 eV": 12, "3 eV": 11, "5 eV": 10}, "plasmonic_quality_−ε1/ε2_at_633_nm": 0.03, "colour_CIELAB": {"L*": 71, "a*": 1, "b*": 0, "C*": 1}, "sunlight_absorbed_by_an_opaque_piece_percent": 45, "daylight_through_a_10_nm_film_percent": 36, "width_of_hyperbolic_range_eV": 0.0, "absorption_of_a_small_sphere_in_water_um2_per_um3": {"400 to 700 nm": 18, "700 to 1350 nm": 7.9}, "mean_interband_ε2_from_800_to_2500_nm": 28}, "structure": {"cell": {"a": 4.098, "c": 9.701}, "sites": [["La", "2g", 0, 0.5, 0.2519], ["Ni", "1a", 0, 0, 0], ["Ni", "2g", 0, 0.5, 0.6189], ["Cu", "1b", 0.5, 0.5, 0], ["Si", "1c", 0.5, 0.5, 0.5], ["Si", "1d", 0, 0, 0.5], ["Si", "2g", 0, 0.5, 0.8714]], "relaxed_in": "r²SCAN", "starting_structure": "a calculated one from the Alexandria database"}, "ground_state": {"method": "r²SCAN", "program": "dft", "energy_above_hull_meV_per_atom": 7, "magnetic_order": "none"}, "notes_on_the_results": {"notes": ["The free electrons' plasma energy is 4.57 eV (5.0 across c and 3.5 along c). The plasmon is given for light polarised across c, where the crystal conducts best. That polarisation's ε₁ first rises through zero at 2.06 eV, but with an ε₂ of 12 that is too damped to count as a plasmon. The lowest zero that is sharp, or has little loss, is the plasmon at 15.32 eV.", "Up to 8 eV, the mean ε₂ of the transitions between bands has a local peak of 10 at 4.6 eV. For light polarised across c, the ε₂ of the transitions between bands is already over 1 at 0.3 eV, the lowest energy that is looked at, so no onset is given. A clear window, in which it stays under 1 just above the plasmon, is looked for only where the plasmon lies under 5 eV.", "At 633 nm, by axis, ε is −0.83 + 14i across c and 0.55 + 8.4i along c. Depending on the polarisation, it reflects 49% across c and 38% along c, a contrast of 11 points.", "The absorption of a small sphere of it in water has no strong, clear peak between 0.5 and 5 eV, but rises to 44 μm² per μm³ by 5 eV. The sphere's plasmon needs ε₁ near −3.5 and a small ε₂.", "From 5.79 eV to 6.14 eV, ε₁ is negative for one polarisation and positive for another, and that is the widest of several such stretches. But to count as hyperbolic it has to be larger in size than ε₂ in both, and no such range is 0.05 eV wide. Within that stretch it comes nearest at 5.96 eV, where ε is −1.3 + 7.5i across c and 0.59 + 7.9i along c."]}, "run_times": {"this_property": ["r²SCAN single point with independent-particle optics (10 atoms, 384 k-points, 192-point k-mesh for the optics, 146 bands, k·p interpolation between the k-points): 1.9 min on 4 vCPUs (AMD EPYC)."]}}